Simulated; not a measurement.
{"formula": "C6H6CdN10O2S", "space_group": "P-1", "property": "refractive index and optical absorption", "method": {"name": "r²SCAN+rVV10 by independent particles, moved to HSE06's gap, without excitons, local fields, phonons or spin–orbit coupling", "program": "dft", "known_error": "In our tests on 54 crystals with direct gaps over 1.2 eV, it missed the refractive index measured below the gap by 3% on average, while Abbe numbers were about a quarter too high, and absorption near the edge was often only half the measured."}, "notes": ["Local fields would lower the index and the absorption most for light polarised perpendicular to its layers. In our tests on four layered semiconductors, that index less the one within the layers was 0.2 to 0.6 too high, so a large birefringence may be half the real one, and a small one many times too small or of the wrong sign.", "Coordinates of k are in the reciprocal axes of the conventional cell.", "The remaining notes are on the crystal's structure and ground state.", "r²SCAN makes azides too stable beside N₂. So an azide can seem stable though the real one would release energy by giving off N₂.", "The gap in r²SCAN+rVV10 is typically 20 to 30% too narrow, by our tests."], "structure": {"cell": {"a": 6.535, "b": 9.841, "c": 10.751, "alpha": 64.88, "beta": 81.98, "gamma": 89.3}, "sites": [["Cd", "2i", 0.2335, 0.0103, 0.072], ["C", "2i", 0.0056, 0.3831, 0.183], ["C", "2i", 0.0976, 0.8569, 0.7485], ["C", "2i", 0.1493, 0.3125, 0.1312], ["C", "2i", 0.2521, 0.6728, 0.3368], ["C", "2i", 0.2792, 0.602, 0.4721], ["C", "2i", 0.3145, 0.8514, 0.3954], ["O", "2i", 0.4197, 0.5442, 0.7347], ["O", "2i", 0.4885, 0.1783, 0.364], ["N", "2i", 0.0834, 0.1642, 0.1745], ["N", "2i", 0.0784, 0.1486, 0.8793], ["N", "2i", 0.1518, 0.7256, 0.7401], ["N", "2i", 0.1659, 0.1895, 0.7628], ["N", "2i", 0.2438, 0.2298, 0.6489], ["N", "2i", 0.2734, 0.8266, 0.2913], ["N", "2i", 0.3192, 0.7174, 0.5091], ["N", "2i", 0.324, 0.6388, 0.0059], ["N", "2i", 0.3795, 0.758, 0.9858], ["N", "2i", 0.4354, 0.8829, 0.9632], ["H", "2i", -0.0053, 0.4979, 0.1684], ["H", "2i", 0.1954, 0.959, 0.6989], ["H", "2i", 0.222, 0.6238, 0.2681], ["H", "2i", 0.2935, 0.3605, 0.0646], ["H", "2i", 0.2774, 0.4849, 0.5439], ["H", "2i", 0.3449, 0.959, 0.3952], ["S", "2i", 0.3772, 0.6971, 0.6623]], "relaxed_in": "r²SCAN+rVV10", "starting_structure": "a measured one from the Crystallography Open Database"}, "values": {"refractive_index_at_long_wavelengths": 1.76, "electronic_permittivity": 3.1, "refractive_index_at_589_nm": 1.8, "refractive_index_at_589_nm_by_polarisation": {"at 21° from a": 1.6, "at 22° from c": 1.85, "at 38° from b": 1.93}, "birefringence_at_long_wavelengths": 0.298, "birefringence_at_589_nm": 0.328, "abbe_number": 28, "onset_of_direct_absorption_at_1_per_μm_eV": 4.23, "onset_above_band_gap_eV": 0.02, "onset_of_direct_absorption_at_10_per_μm_eV": 5.13, "direct_absorption_at_589_nm_per_μm": 0, "efficiency_of_an_ideal_solar_cell_0.5_μm_thick_by_direct_absorption_percent": 0.0}, "ground_state": {"method": "r²SCAN+rVV10", "program": "dft", "energy_above_hull_meV_per_atom": 405, "magnetic_order": "none"}, "notes_on_the_results": {"notes": ["Every transition is moved up by 0.93 eV, which makes the least direct gap 4.22 eV, as in HSE06. That is also its band gap.", "The transition across r²SCAN+rVV10's least direct gap, at the zone-boundary point k = (0, 0.5, 0.5), is weak: its Kane energy 2|p|²/m is 0.13 eV, as a mean over polarisations. The first transition at that point whose mean Kane energy is 1 eV or more lies 1.65 eV higher.", "Some polarisation reaches 1 per μm at 4.22 eV, and at 4.74 eV all of them do, a spread of 0.52 eV. The first polarisation lies at 27° from c and the last at 41° from a, 78° apart. In between, the strongest absorption falls back to 2.0 per μm, at 4.42 eV.", "Up to 11 eV, the mean ε₂, smoothed by 0.1 eV, has peaks of 2.2 at 5.5 eV, 6.2 at 6.9 eV and 1.7 at 9.1 eV.", "The onsets share the error of HSE06's gap. In our tests on crystals other than halides to which it gave 4 to 6 eV, HSE06 missed 14 measured band gaps by 0.4 eV on average, nearly always too narrow, and 28 edges of absorption by as much, either way."]}, "run_times": {"this_property": ["HSE06 single point with band energies (52 atoms, 12 k-points, bands at 7 k-points): 52 s on 32 vCPUs (Intel Xeon).", "r²SCAN+rVV10 single point with independent-particle optics (52 atoms, 36 k-points, 18-point k-mesh for the optics, 258 bands, k·p interpolation between the k-points): 50 s on 16 vCPUs (AMD EPYC).", "r²SCAN+rVV10 single point with independent-particle optics (52 atoms, 36 k-points, 1 k-point for the optics, 77 empty bands): 27 s on 16 vCPUs (AMD EPYC).", "Together these used 48 vCPU-minutes."]}}